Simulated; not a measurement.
{"formula": "CaPdPt2Si2", "space_group": "P-3m1", "property": "plasma frequency and Fermi velocity", "method": {"name": "r²SCAN", "program": "The DFT code and BoltzTraP2 26.3.1", "known_error": "In our tests on 28 metals, its plasma frequencies missed the measured ones by 13% in the median and were mostly too high, most of all in the magnets Fe and FeSn, at 1.7 and 2.6 times the measured."}, "notes": ["BoltzTraP2 interpolated the bands from 231 irreducible k-points. The sums over the Fermi surface are at 300 K, without spin–orbit coupling. The plasma frequency is Drude's, unscreened. All electrons are taken to have one mean free path λ, which isn't calculated. Correlations that make electrons heavier are left out."], "structure": {"cell": {"a": 4.161, "c": 6.968}, "sites": [["Ca", "1a", 0, 0, 0], ["Pd", "1b", 0, 0, 0.5], ["Pt", "2d", "1/3", "2/3", 0.3047], ["Si", "2d", "1/3", "2/3", 0.6841]], "relaxed_in": "r²SCAN", "starting_structure": "a calculated one from the Alexandria database"}, "values": {"plasma_frequency_eV": 6.03, "rms_fermi_velocity_1e5_m_per_s": 8.45, "resistivity_times_mean_free_path_1e-16_ohm_m2": 12.9, "lowest_plasma_frequency_eV": 2.69, "highest_plasma_frequency_eV": 7.13, "resistivity_times_mean_free_path_along_best_axis_1e-16_ohm_m2": 9.84, "resistivity_times_mean_free_path_along_worst_axis_1e-16_ohm_m2": 33.9}, "ground_state": {"method": "r²SCAN", "program": "dft", "energy_above_hull_meV_per_atom": 39, "magnetic_order": "none"}, "notes_on_the_results": {"notes": ["The plasma frequency is 7.13 eV in the ab plane and 2.69 along c, with a root mean square of 6.03. On their own k-mesh, these sums have 0.34 states per eV and atom at the Fermi level.", "The resistivity times λ is 9.84 × 10⁻¹⁶ Ω m² in the ab plane and 33.9 along c, with a harmonic mean of 12.9."]}, "run_times": {"this_property": ["r²SCAN single point with band energies, 3 runs (6 atoms, 450 k-points): from 17 s (bands at 94 k-points) to 27 s (bands at 320 k-points) on 4 vCPUs (AMD EPYC), summing to 64 s.", "BoltzTraP2, band interpolation and Boltzmann transport, 2 runs (6 atoms, 4 bands): 7 s (231 irreducible k-points) and 8 s (94 irreducible k-points) on 4 vCPUs (AMD EPYC).", "Together these used 5.3 vCPU-minutes."]}}